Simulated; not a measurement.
{"series": "Reduction of Sb(V) with n × fluoride, at a net charge of −1, to Sb(III), with a proton for each electron", "what_changes": "the number of ligands, n", "about": "These values are gathered from the members' own records, and the series may have further members that aren't given here. A pair of members is compared in the methods that have both. The methods disagree on it if two put it in opposite orders, each by more than any stated margin, and it's otherwise too close to tell if one is within that margin. Signs are counted likewise. A percentage is null where the mean size is within the margin. Agreement between methods doesn't show that they're right.", "quantities": [{"quantity": "standard potential against the hydrogen electrode, in V, with 12 outer waters", "methods_and_checks": ["Single points in def2-TZVPD and SMD water, with any CCSD(T) in a local approximation (DLPNO) and near its basis limit, on B3LYP-D4's structures and vibrations of the lowest forms that a learned potential proposed, at 25 °C. Any CCSD(T) has ωB97M-V's outer waters. All methods share their arrangements, which scatter by about 6 kJ/mol a solute, so small differences between members may be chance. Against 76 potentials that were measured, or follow from measured constants, ωB97M-V's values with 12 outer waters were 0.20 V off on average (34% of their mean size), with a mean error of +0.12. The other methods' average misses were: PBE0-D3(BJ) 0.19, r²SCAN-D4 0.31, CCSD(T) 0.08 (on 12). Between like-charged cases that differ only in the ion or the ligand, the 104 changes were off by 35% of their measured mean size, and 96% of the 83 of 0.2 V or more had the right sign. Within one oxidation state, the 46 changes were off by 14% of their measured mean size, and 100% of the 35 of 0.2 V or more had the right sign. The check of ωB97M-V, whose marks were 0.3 V, 50% and 85%, was passed."], "members": [{"member": "n = 1", "note": "[SbF(OH)₅]⁻ + 2 H⁺ + 2 e⁻ ⇌ [SbF(OH)₃]⁻ + 2 H₂O.", "ωB97M-V": 0.46, "PBE0-D3(BJ)": 0.53, "r²SCAN-D4": 0.38, "CCSD(T)": 0.39}, {"member": "n = 2", "note": "[SbF₂(OH)₄]⁻ + 2 H⁺ + 2 e⁻ ⇌ [SbF₂(OH)₂]⁻ + 2 H₂O.", "ωB97M-V": 0.49, "PBE0-D3(BJ)": 0.56, "r²SCAN-D4": 0.41, "CCSD(T)": 0.42}, {"member": "n = 3", "note": "[SbF₃(OH)₃]⁻ + 2 H⁺ + 2 e⁻ ⇌ [SbF₃(OH)]⁻ + 2 H₂O.", "ωB97M-V": 0.46, "PBE0-D3(BJ)": 0.52, "r²SCAN-D4": 0.36, "CCSD(T)": 0.39}, {"member": "n = 4", "note": "[SbF₄(OH)₂]⁻ + 2 H⁺ + 2 e⁻ ⇌ [SbF₄(H₂O)]⁻ + H₂O.", "ωB97M-V": 0.6, "PBE0-D3(BJ)": 0.62, "r²SCAN-D4": 0.53, "CCSD(T)": 0.49}], "agreement": {"margin": 0.05, "all methods": {"on_each_member's_sign": {"agree": 4, "disagree": 0}, "on_each_pair's_order": {"agree": 3, "disagree": 0, "too_close_to_tell": 3}}, "PBE0-D3(BJ) against ωB97M-V": {"on_each_member's_sign": {"agree": 4, "disagree": 0}, "on_each_pair's_order": {"agree": 3, "disagree": 0, "too_close_to_tell": 3}, "mean_difference": 0.055, "mean_absolute_difference_as_percent_of_the_mean_size": 10.9, "mean_absolute_difference_in_changes_between_members_as_percent_of_their_mean_size": 35.6}, "r²SCAN-D4 against ωB97M-V": {"on_each_member's_sign": {"agree": 4, "disagree": 0}, "on_each_pair's_order": {"agree": 3, "disagree": 0, "too_close_to_tell": 3}, "mean_difference": -0.0825, "mean_absolute_difference_as_percent_of_the_mean_size": 16.4, "mean_absolute_difference_in_changes_between_members_as_percent_of_their_mean_size": 20.0}, "CCSD(T) against ωB97M-V": {"on_each_member's_sign": {"agree": 4, "disagree": 0}, "on_each_pair's_order": {"agree": 3, "disagree": 0, "too_close_to_tell": 3}, "mean_difference": -0.08, "mean_absolute_difference_as_percent_of_the_mean_size": 15.9, "mean_absolute_difference_in_changes_between_members_as_percent_of_their_mean_size": 26.7}}}, {"quantity": "standard potential against the hydrogen electrode, in V, with no outer waters", "methods_and_checks": ["Single points in def2-TZVPD and SMD water, with any CCSD(T) in a local approximation (DLPNO) and near its basis limit, on B3LYP-D4's structures and vibrations of the lowest forms that a learned potential proposed, at 25 °C. Each species' form was chosen by ωB97M-V, allowing for outer waters, and so needn't be its lowest without them, or in another method. Against 76 potentials that were measured, or follow from measured constants, ωB97M-V's values with no outer waters were 0.47 V off on average (83% of their mean size), with a mean error of +0.43. The other methods' average misses were: PBE0-D3(BJ) 0.36, r²SCAN-D4 0.27, LC-ωPBE-D3(BJ) 0.44, CCSD(T) 0.29 (on 12). Between like-charged cases that differ only in the ion or the ligand, the 104 changes were off by 29% of their measured mean size, and 99% of the 83 of 0.2 V or more had the right sign. Within one oxidation state, the 46 changes were off by 18% of their measured mean size, and 100% of the 35 of 0.2 V or more had the right sign. The check of ωB97M-V, whose marks were 0.3 V, 50% and 85%, was missed."], "members": [{"member": "n = 1", "note": "[SbF(OH)₅]⁻ + 2 H⁺ + 2 e⁻ ⇌ [SbF(OH)₃]⁻ + 2 H₂O.", "ωB97M-V": 0.46, "PBE0-D3(BJ)": 0.49, "r²SCAN-D4": 0.34, "LC-ωPBE-D3(BJ)": 0.39, "CCSD(T)": 0.4}, {"member": "n = 2", "note": "[SbF₂(OH)₄]⁻ + 2 H⁺ + 2 e⁻ ⇌ [SbF₂(OH)₂]⁻ + 2 H₂O.", "ωB97M-V": 0.53, "PBE0-D3(BJ)": 0.56, "r²SCAN-D4": 0.41, "LC-ωPBE-D3(BJ)": 0.46, "CCSD(T)": 0.46}, {"member": "n = 3", "note": "[SbF₃(OH)₃]⁻ + 2 H⁺ + 2 e⁻ ⇌ [SbF₃(OH)]⁻ + 2 H₂O.", "ωB97M-V": 0.56, "PBE0-D3(BJ)": 0.58, "r²SCAN-D4": 0.43, "LC-ωPBE-D3(BJ)": 0.49, "CCSD(T)": 0.48}, {"member": "n = 4", "note": "[SbF₄(OH)₂]⁻ + 2 H⁺ + 2 e⁻ ⇌ [SbF₄(H₂O)]⁻ + H₂O.", "ωB97M-V": 0.48, "PBE0-D3(BJ)": 0.51, "r²SCAN-D4": 0.35, "LC-ωPBE-D3(BJ)": 0.4, "CCSD(T)": 0.38}], "agreement": {"margin": 0.05, "all methods": {"on_each_member's_sign": {"agree": 4, "disagree": 0}, "on_each_pair's_order": {"agree": 3, "disagree": 0, "too_close_to_tell": 3}}, "PBE0-D3(BJ) against ωB97M-V": {"on_each_member's_sign": {"agree": 4, "disagree": 0}, "on_each_pair's_order": {"agree": 3, "disagree": 0, "too_close_to_tell": 3}, "mean_difference": 0.0275, "mean_absolute_difference_as_percent_of_the_mean_size": 5.4, "mean_absolute_difference_in_changes_between_members_as_percent_of_their_mean_size": 8.6}, "r²SCAN-D4 against ωB97M-V": {"on_each_member's_sign": {"agree": 4, "disagree": 0}, "on_each_pair's_order": {"agree": 3, "disagree": 0, "too_close_to_tell": 3}, "mean_difference": -0.125, "mean_absolute_difference_as_percent_of_the_mean_size": 24.6, "mean_absolute_difference_in_changes_between_members_as_percent_of_their_mean_size": 11.4}, "LC-ωPBE-D3(BJ) against ωB97M-V": {"on_each_member's_sign": {"agree": 4, "disagree": 0}, "on_each_pair's_order": {"agree": 3, "disagree": 0, "too_close_to_tell": 3}, "mean_difference": -0.0725, "mean_absolute_difference_as_percent_of_the_mean_size": 14.3, "mean_absolute_difference_in_changes_between_members_as_percent_of_their_mean_size": 8.6}, "CCSD(T) against ωB97M-V": {"on_each_member's_sign": {"agree": 4, "disagree": 0}, "on_each_pair's_order": {"agree": 3, "disagree": 0, "too_close_to_tell": 3}, "mean_difference": -0.0775, "mean_absolute_difference_as_percent_of_the_mean_size": 15.3, "mean_absolute_difference_in_changes_between_members_as_percent_of_their_mean_size": 37.1}}}]}